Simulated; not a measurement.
{"molecule": "RuS3", "what": "The cross section and rate for the ionisation of ruthenium trisulfide by electrons, with its polarisability, in the gas", "formula": "RuS3", "about": "Each species is calculated as one molecule in vacuum, in its lowest form found. Molecules are chosen to fill series, and some have never been made.", "series": ["The ions of MS3, in the gas", "The ions of RuSₙ, in the gas"], "method": {"structure": "The lowest form found of the neutral, a singlet, from starts that the learned potential OrbMol-v2 proposed. It was relaxed in ωB97X-D3(BJ), in PySCF.", "cross_section": "The binary-encounter-Bethe (BEB) model of Kim and Rudd (Phys. Rev. A 50, 3954), a formula with no fitted constant, on the binding and kinetic energies of Hartree–Fock orbitals from PySCF 2.15.1. Those are in def2-TZVP. The level with the largest share (78%) of the orbital that ωB97X-D3(BJ)'s ion lacks is moved to ωB97M-V's vertical ionisation energy, as is any that lies above that, and the others keep Hartree–Fock's energies, which are often too deep. The rates depend strongly on those levels, so they're rougher than the peak. It's the total over all the ions that a collision gives, but leaves out excitation followed by autoionisation. Orbitals of like energies are listed together. Atoms beyond Ne have that basis uncontracted, and SBKJC core potentials, after Huo and Kim (Chem. Phys. Lett. 319, 576). Ionisation from those cores is left out.", "on_G₀W₀'s_levels": "The same sum, on ωB97X-D3(BJ)'s orbitals in that basis, with their binding energies from PySCF's G₀W₀ (density-fitted, by analytic continuation), and with no level moved. Each estimates a band of the photoelectron spectrum, without spin–orbit coupling, though beyond about 20 eV a real band often breaks up into satellites. Levels that DFT puts deeper than 40 eV only keep DFT's energies, and are marked so. A level's make-up is Löwdin's, in the free atoms' orbitals.", "dipole_and_polarisability": "ωB97M-V without its VV10 term, in PySCF, with all electrons in x2c-TZVPPall and diffuse functions. The polarisability is the electronic part alone, from the dipole in small static fields."}, "checks_against_measurements": ["On 1 measured peak cross section of a transition metal's compound, BEB on Hartree–Fock's levels is off by 0.30 Å² (2.0%), but that is too few to judge. BEB on G₀W₀'s levels is off by 9.7%.", "The rates, and the cross sections away from the peak, aren't checked.", "On 23 measured first photoelectron bands of transition metals' compounds (mostly closed shells), G₀W₀ is off by a mean of 0.25 eV (2.6%) and at most 0.7 eV, which passes the limit of 5% that was set beforehand. Their deeper levels aren't checked.", "On 16 measured polarisabilities (of hydrides, halides, three metallocenes and OsO4), ωB97M-V is off by a mean of 0.31 Å³ (3.6%), which passes the limit of 6% that was set beforehand, as do its trends. It had no case like this one, so this counts as unchecked."], "doubts": ["Some of these results are doubtful; see the notes after them."], "vertical_ionisation_energy_eV": {"ωB97M-V": 9.51, "PBE0-D3(BJ)": 9.37, "r²SCAN-D4": 9.27, "B2GP-PLYP-D3(BJ)": 9.66, "CCSD(T)": 9.58}, "Hartree–Fock_orbitals_[binding_eV,kinetic_eV,electrons]": [[10.0, 20.3, 2], [10.3, 17.2, 2], [10.9, 34.3, 2, "moved to the ionisation energy"], [11.5, 20.8, 4], [13.4, 40.5, 4], [15.3, 52.9, 2], [15.5, 38.9, 4], [25.4, 17.8, 4], [26.0, 15.1, 2], [63.9, 60.2, 6], [91.5, 37.6, 2]], "BEB_cross_section_Å²": {"10 eV": 0.0688, "12 eV": 1.12, "15 eV": 3.37, "20 eV": 7.0, "30 eV": 11.4, "50 eV": 14.5, "70 eV": 14.8, "100 eV": 14.1, "200 eV": 10.9, "500 eV": 6.26, "1000 eV": 3.76}, "its_peak": {"eV": 66, "Å²": 14.9}, "BEB_rate_coefficient_for_Maxwellian_electrons_m³_per_s": {"kT = 2 eV": {"value": 5.6e-16, "with_the_methods'_highest_and_lowest_ionisation_energies": [5.5e-16, 5.9e-16]}, "kT = 3 eV": {"value": 4.3e-15, "with_the_methods'_highest_and_lowest_ionisation_energies": [4.2e-15, 4.4e-15]}, "kT = 5 eV": {"value": 2.6e-14, "with_the_methods'_highest_and_lowest_ionisation_energies": [2.5e-14, 2.6e-14]}, "kT = 10 eV": {"value": 1.2e-13, "with_the_methods'_highest_and_lowest_ionisation_energies": [1.2e-13, 1.2e-13]}}, "on_G₀W₀'s_levels": {"G₀W₀_levels_[binding_eV,kinetic_eV,electrons,make-up]": [[9.4, 40.8, 2, "44% S 3p, 43% Ru 4d"], [9.6, 20.7, 2, "100% S 3p"], [10.4, 18.0, 2, "97% S 3p"], [10.6, 21.4, 4, "98% S 3p"], [12.3, 41.9, 4, "60% Ru 4d, 39% S 3p"], [12.7, 44.0, 2, "47% Ru 4d, 44% S 3p"], [13.8, 41.0, 4, "52% Ru 4d, 40% S 3p"], [21.4, 17.5, 4, "88% S 3s"], [21.9, 14.7, 2, "77% S 3s"], [56.2, 60.3, 6, "99% Ru 4p", "DFT's"], [79.8, 37.6, 2, "96% Ru 4s", "DFT's"]], "BEB_cross_section_Å²": {"10 eV": 0.162, "12 eV": 1.47, "15 eV": 4.28, "20 eV": 8.3, "30 eV": 13.3, "50 eV": 16.5, "70 eV": 16.8, "100 eV": 15.9, "200 eV": 12.1, "500 eV": 6.94, "1000 eV": 4.16}, "its_peak": {"eV": 64, "Å²": 16.9}, "BEB_rate_coefficient_for_Maxwellian_electrons_m³_per_s": {"kT = 2 eV": 7.2e-16, "kT = 3 eV": 5.4e-15, "kT = 5 eV": 3.1e-14, "kT = 10 eV": 1.4e-13}, "agreement": "Its first level, at 9.38 eV, is 1% below ωB97M-V's vertical ionisation energy without its spin–orbit shift. Its peak is 13% above that on Hartree–Fock's levels, and its rate at kT = 3 eV is 24% above theirs."}, "in_ωB97M-V": {"dipole_moment_D": 0.0, "mean_polarisability_Å³": 15.8}, "atoms_in_ωB97X-D3(BJ)_Å": "Ru 0.000 0.000 0.000; S -0.605 -1.815 -0.658; S -0.736 1.682 -0.851; S 1.343 0.133 1.508", "notes_on_the_results": {"doubts": ["In the reference determinant of CCSD(T), RuS3⁺ at the neutral's structure is a mixture of spins (⟨S²⟩ is 1.29, against 0.75 for a pure doublet), which makes CCSD(T) and B2GP-PLYP-D3(BJ) less sure."]}, "run_times": ["ωB97X-D3(BJ) relaxations of a neutral species, with its vibrations, and its single points in four functionals and with spin–orbit coupling, and its ions at that structure, its Hartree–Fock orbitals and its dipole in small fields, in PySCF (4 atoms): 796 s on 4 vCPUs (Intel Xeon).", "a repeat of a neutral's Hartree–Fock orbitals, in PySCF (4 atoms): 17 s on 16 vCPUs (AMD EPYC).", "ωB97X-D3(BJ) single points of a neutral and its cation, with the neutral's Hartree–Fock orbitals and G0W0 levels, in PySCF (4 atoms): 96 s on 4 vCPUs (Intel Xeon)."]}